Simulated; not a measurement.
{"formula": "BaPdCuAl5", "space_group": "Imm2", "property": "orbital make-up of the electronic states", "method": {"name": "r²SCAN, with Löwdin's projections of the states", "program": "our DFT code", "known_error": "In our tests on 61 crystals, our DFT code and VASP agreed within 0.05 eV on a centre and 1 point on a share nine times in ten, but another choice of orbitals often changes a share by 10 to 60% of itself, and typically moves a centre by 0.1 eV, or by 0.3 for an early metal's d and 0.7 for a metal's p."}, "notes": ["Our DFT code projects the states on free atoms' orbitals, made orthogonal by Löwdin's method, and our own script averages over energy, so counts and shares are approximate.", "A shell's centre is the mean energy of the middle 80% of its filled states, over all its element's atoms, and its marks are the means around their 10% and 90% points. Its count includes its share of the bonds, so a formally empty shell has one too.", "Energies are from the Fermi level, and states are counted down to −12 eV, or −17 for Ba 5p and Al 3p. A shell may have gaps between its marks, so its centre is a mean and needn't be a level. Weight in a distant band can pull a mark far out, and the centre too.", "Densities of states are of both spins, and are converged to about 5%, except beside narrow peaks and in dips. Those at the Fermi level are averaged over about 0.1 eV, so beside a steep edge they take in its tail.", "The rest of the states lies in shells that aren't named, such as most elements' outer s, or in no orbital, as between the atoms. Most metals' empty p shells aren't projected on, so their neighbours' counts and shares take in part of that weight.", "The empty d shell of Ba is projected on for the shares, and not for the counts.", "The d shell of Ba is wide enough to take in part of the neighbours' states, so its weight at the Fermi level can be too high.", "These states are calculated without spin–orbit coupling, which would split Ba 5p."], "structure": {"cell": {"a": 4.152, "b": 7.311, "c": 10.163}, "sites": [["Ba", "2a", 0, 0, 0], ["Pd", "2b", 0, 0.5, 0.2278], ["Cu", "2b", 0, 0.5, 0.7603], ["Al", "2b", 0, 0.5, 0.9918], ["Al", "4d", 0, 0.1842, 0.3383], ["Al", "4d", 0, 0.187, 0.6567]], "relaxed_in": "r²SCAN", "starting_structure": "a calculated one from the Open Quantum Materials Database"}, "values": {"filled_shells": {"Ba 5p": {"electrons_per_atom": 5.9, "centre_eV": -13.32, "lower_mark_eV": -13.5, "upper_mark_eV": -11.7}, "Pd 4d": {"electrons_per_atom": 9.3, "centre_eV": -4.32, "lower_mark_eV": -5.5, "upper_mark_eV": -2.7}, "Cu 3d": {"electrons_per_atom": 9.7, "centre_eV": -3.99, "lower_mark_eV": -4.7, "upper_mark_eV": -3.0}, "Al 3p": {"electrons_per_atom": 2.3, "centre_eV": -3.27, "lower_mark_eV": -7.6, "upper_mark_eV": -0.7}}, "states_at_the_fermi_level_per_eV_per_atom": 0.29, "mean_states_per_eV_per_atom_in_ranges_from_the_fermi_level": {"−1.5 to 0 eV": 0.4, "−0.3 to 0 eV": 0.28, "0 to 0.3 eV": 0.29, "0 to 1.5 eV": 0.27}, "shares_at_the_fermi_level_percent": {"Al 3p": 59, "Ba 5d": 15, "Pd 4d": 7, "Cu 3d": 3, "the rest": 17}, "states_at_the_fermi_level_per_eV_per_atom_of_its_element": {"Ba 5d": 0.35, "Pd 4d": 0.15, "Cu 3d": 0.072, "Al 3p": 0.27}}, "ground_state": {"method": "r²SCAN", "program": "our DFT code", "energy_above_hull_meV_per_atom": 0, "magnetic_order": "none"}, "notes_on_the_results": {"notes": ["Within 1.5 eV of the Fermi level the density of states, per eV and atom and averaged over about 0.1 eV, is highest (0.62) at −1.25 eV. It stays above half of that from −2.68 to −0.48 eV, which reaches beyond those 1.5 eV. Within 1.5 eV of the Fermi level it is lowest (0.19) at +1.25 eV."]}, "run_times": {"this_property": ["Our DFT code, r²SCAN single point with density of states, 2 runs (8 atoms, 10×10×10 k-mesh, 18×18×18 k-mesh for the density of states): 54 to 60 s each on 16 vCPUs (AMD EPYC).", "Of these, the runs added for the analysis of the shells (methods run: r²SCAN) used 16 vCPU-minutes.", "Of these, the runs added for the analysis of the Fermi level (methods run: r²SCAN) used 14 vCPU-minutes.", "A calculation may also rest on runs that weren't added for it."]}}